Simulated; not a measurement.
{"series": "Knocking Hf, kicked with all its shared ligands, off bare amorphous HfO₂, along the normal, after a modification (O replaced by 2 Br)", "what_changes": "the coverage, and with it the site", "about": "These values are gathered from the members' own records, and the series may have further members that aren't given here. A pair of members is compared in the methods that have both. The methods disagree on it if two put it in opposite orders, each by more than any stated margin, and it's otherwise too close to tell if one is within that margin. Signs are counted likewise. A percentage is null where the mean size is within the margin. Agreement between methods doesn't show that they're right.", "quantities": [{"quantity": "the least kick that takes it off, in eV", "methods_and_checks": ["Molecular dynamics in r²SCAN in VASP, on few k-points, with each threshold found to within 3%. Where surfaces are compared, each has one site, chosen for its few bonds to the host, and beside a foreign atom if any is. It needn't be the easiest site. A group's atoms all get the same velocity, and the threshold for a recoil of just one of them could be quite different. A sample was searched again in other functionals. Three thresholds in r²SCAN were checked against electron-beam damage. A threshold's largest part is the energy to free an atom, which was checked by 24 elements' cohesive energies, without zero-point or spin–orbit terms. In r²SCAN those are a mean of 0.36 eV (6%) off, and the differences between elements 0.51 eV (25%), of which 94% have the right sign. The three thresholds meet the marks that were set beforehand, and those differences miss theirs, of 20%. Neither check has a surface of this sort, so it's unchecked."], "members": [{"member": "3 in the cell, or 2.5 per nm²: HfBr₄ from atom 81, with 8 bonds to Hf and O", "note": "Its own record lists doubts.", "r²SCAN": 16.0}, {"member": "6 in the cell, or 5.0 per nm²: HfBr₃ from atom 79, with 6 bonds to Hf and O", "note": "Its own record lists doubts.", "r²SCAN": 23.0}]}, {"quantity": "the frozen removal energy, in eV", "methods_and_checks": ["In VASP, on few k-points. The energy to take the kicked atoms far away with every atom frozen, theirs and the slab's, as single points on the r²SCAN structure. The slab and the free atoms are each neutral, and each the lowest that a few starting spins led to. The other methods start from r²SCAN's electronic states, and only rVV10 has long-range dispersion. Nothing relaxes, so it's more than a desorption energy. It can't be measured."], "members": [{"member": "3 in the cell, or 2.5 per nm²: HfBr₄ from atom 81, with 8 bonds to Hf and O", "note": "Its own record lists doubts.", "r²SCAN": 16.18, "r²SCAN+rVV10": 17.05, "PBEsol": 15.53, "RPBE": 12.64, "HSE06": 15.92}, {"member": "6 in the cell, or 5.0 per nm²: HfBr₃ from atom 79, with 6 bonds to Hf and O", "note": "Its own record lists doubts.", "r²SCAN": 14.2, "r²SCAN+rVV10": 15.04, "PBEsol": 13.87, "RPBE": 11.14, "HSE06": 14.06}], "agreement": {"margin": 0.1, "all methods": {"on_each_member's_sign": {"agree": 2, "disagree": 0}, "on_each_pair's_order": {"agree": 1, "disagree": 0}}, "r²SCAN+rVV10 against r²SCAN": {"on_each_member's_sign": {"agree": 2, "disagree": 0}, "on_each_pair's_order": {"agree": 1, "disagree": 0}, "mean_difference": 0.855, "mean_absolute_difference_as_percent_of_the_mean_size": 5.6, "mean_absolute_difference_in_changes_between_members_as_percent_of_their_mean_size": 1.5}, "PBEsol against r²SCAN": {"on_each_member's_sign": {"agree": 2, "disagree": 0}, "on_each_pair's_order": {"agree": 1, "disagree": 0}, "mean_difference": -0.49, "mean_absolute_difference_as_percent_of_the_mean_size": 3.2, "mean_absolute_difference_in_changes_between_members_as_percent_of_their_mean_size": 16.2}, "RPBE against r²SCAN": {"on_each_member's_sign": {"agree": 2, "disagree": 0}, "on_each_pair's_order": {"agree": 1, "disagree": 0}, "mean_difference": -3.3, "mean_absolute_difference_as_percent_of_the_mean_size": 21.7, "mean_absolute_difference_in_changes_between_members_as_percent_of_their_mean_size": 24.2}, "HSE06 against r²SCAN": {"on_each_member's_sign": {"agree": 2, "disagree": 0}, "on_each_pair's_order": {"agree": 1, "disagree": 0}, "mean_difference": -0.2, "mean_absolute_difference_as_percent_of_the_mean_size": 1.3, "mean_absolute_difference_in_changes_between_members_as_percent_of_their_mean_size": 6.1}}}]}